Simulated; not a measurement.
{"formula": "Sr3WO6", "space_group": "P2_1/c", "property": "point defect", "of": {"defect": "interstitial H"}, "method": {"name": "HSE06 supercell at one k-point, with the atoms held where r²SCAN left them after a search in PBEsol, and corrected for its size", "program": "VASP 6.6.1, with our DFT code for the band gap and the permittivities, and pydefect 0.10.1 for the correction"}, "notes": ["Charges from +1 to −1 were calculated, in a supercell of 80 atoms whose images lie 11.6 Å apart. There, at one mean-value k-point, away from Γ, VASP relaxed eleven defect structures with PBEsol, and then, with r²SCAN, the best at each charge that the defect held. A relaxation stops, often at its first step in the second functional, once it is predicted to gain under 4 meV more in the first or 8 meV in the second, and that gain is counted. One that runs out of steps may have up to 50 meV left. The size correction (after Kumagai and Oba) uses a static permittivity of 18 to 25 by axis.", "Only its likeliest places were calculated, so a lower one may have been missed. Only the nearest neighbours are listed, so longer bonds may be left out.", "In such a compound of W, HSE06's gap may be too wide as well as too narrow, and the levels' depths err with it.", "The remaining notes are on the crystal's structure and ground state.", "In a wide-gap oxide of Ti, V, Nb, Ta, Mo or W, the gap in r²SCAN is typically 0 to 15% below the measured edge of absorption, by our tests."], "caution": "Some of these results are doubtful; see the notes after them.", "structure": {"cell": {"a": 5.821, "b": 6.07, "c": 10.18, "beta": 124.89}, "sites": [["Sr", "2a", 0, 0, 0], ["Sr", "4e", 0.2314, 0.0519, 0.7454], ["W", "2d", 0.5, 0, 0.5], ["O", "4e", 0.1858, 0.1731, 0.4552], ["O", "4e", 0.2697, 0.7371, 0.4355], ["O", "4e", 0.385, 0.0467, 0.2828]], "relaxed_in": "r²SCAN", "starting_structure": "a calculated one from the Materials Project"}, "values": {"host_band_gap_eV": 4.53, "stable_charges": null, "transition_levels": [{"charges": "+1/0", "above_valence_band_eV": null, "below_conduction_band_eV": null}, {"charges": "0/-1", "above_valence_band_eV": null, "below_conduction_band_eV": null}]}, "ground_state": {"method": "r²SCAN", "program": "our DFT code", "energy_above_hull_meV_per_atom": 6, "magnetic_order": "none"}, "notes_on_the_results": {"notes": ["VASP then ran HSE06 on three of the defect's structures and on the perfect cell, with the atoms held. Those are the states that were stable in r²SCAN or might become so, and the hybrid hasn't tested any other charge. The valence-band top is the perfect cell's highest level, moved by r²SCAN's step from its k-point to the true top, and the gap of 4.5 eV is HSE06's by our DFT code. These values leave out spin–orbit coupling, which narrows the ground state's gap by 0.05 eV.", "As the Fermi level rises through the gap, the defect's charge seems to go from +1 to 0, then −1. (+1/0) isn't settled: at a charge of 0, the study in r²SCAN, with self-interaction taken out, traps its electron, and the hybrid binds it less than that study does, and by under 0.6 eV if at all, on a structure from that study. Whatever that state's energy, the charges +1 and −1 cross 4.27 eV above the valence-band top and 0.26 eV below the conduction-band bottom, so the donor level is at least that deep. (0/−1) isn't settled: at a charge of 0, the study in r²SCAN, with self-interaction taken out, traps its electron, and the hybrid binds it less than that study does, and by under 0.6 eV if at all, on a structure from that study. The charge of −1 may not be stable at all, since the state at a charge of 0 may lie lower.", "Counting from the valence-band top, the study from r²SCAN's energies, in the same gap, has (+1/0) at 3.55 eV. That study's energy at a charge of 0 isn't plain r²SCAN's, whose self-interaction tends to spread a carrier. The trapped electron's energy is taken from its orbital, as calculated in the same structure without that carrier.", "At a charge of +1, it has 1 O at 0.98 Å. At a charge of −1, it has 1 W at 1.78 Å, 2 O at 2.08 Å and 2 Sr at 2.37 to 2.46 Å, and one O atom has moved 0.7 Å away from it.", "At a charge of −1, HSE06 leaves a force of 0.7 eV/Å, net of any in the perfect cell, on an atom, so that state might gain up to some tenths of an eV by relaxing. With self-interaction taken out, the study in r²SCAN traps an electron 0.98 eV from the conduction-band bottom, at a charge of 0. Methods can differ by half an eV or more on such a carrier, even on one structure.", "These further numbers aren't settled. A state at a charge of 0 isn't counted, since a carrier is bound less than in r²SCAN with its self-interaction taken out. If it is counted, then by HSE06's own states, at +1, 0 and −1, (+1/0) lies 0.33 eV below the conduction-band bottom, and (0/−1) lies 0.19 eV below the conduction-band bottom.", "No starting structure put a second electron into the first one's distortion, so a state with two may lie lower than any here, which would deepen its level or add one.", "The remaining notes are on the crystal's structure and ground state.", "The crystal lies 6 meV per atom above another structure of this formula, one from the Materials Project in space group P1."], "on_the_method": {"known_error": "This sort of defect wasn't checked systematically, but donors' levels deeper than 0.1 eV were 0.3 eV from measured ones on average, and anion vacancies' 0.5 eV."}}, "run_times": {"this_property": ["Our DFT code, r²SCAN single point (20 atoms, 36 k-points): 14 s on 4 vCPUs (AMD EPYC).", "Our DFT code, HSE06 single point with band energies (20 atoms, 24 k-points, bands at 5 k-points): 94 s on 16 vCPUs (AMD EPYC).", "Our DFT code, r²SCAN single point with band energies (20 atoms, 64 k-points, bands at 4 k-points): 21 s on 4 vCPUs (AMD EPYC).", "Our DFT code, r²SCAN DFPT Γ-point phonons, permittivity and Born charges with their ground state (20 atoms, 36 k-points, further k-points of its own for the field's response): 51 s on 16 vCPUs (AMD EPYC).", "pydefect, finite-size charge corrections, 19 runs: 2 to 3 s each on 4 vCPUs, summing to 39 s.", "Its runs, timed or not, include those on the perfect crystal, and the semilocal search for the defect's structures."]}}